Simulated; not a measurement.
{"property": "capture of carriers at a defect's level", "host": "wurtzite AlN", "formula": "AlN", "space_group": "P6_3mc", "defect": "Co on a site of Al", "symbol": "Co_Al", "level": "(0/-1)", "series": ["Capture at the levels of Co_Al in wurtzite AlN", "Capture at the (0/-1) level of Co_Al in wurtzite AlN, alone and with a neighbouring defect", "Capture at the (0/-1) level of defects on a site of Al in wurtzite AlN", "Capture at the (0/-1) level of Co on a cation's site, in several hosts"], "method": "Every value is calculated by DFT, and not measured, in our plane-wave PAW DFT code. Each is under its method's name: the screened hybrid HSE06; DD-r²SCAN, which is r²SCAN with a share of 1/ε∞ = 0.236 of unscreened exact exchange; the middle-range hybrid HISS; or plain r²SCAN, whose gap is too narrow. The cell has 160 sites, on r²SCAN's lattice, with one mean-value k-point and smooth cutoffs centred on 480 eV (HSE06 and HISS) and 510 eV (DD-r²SCAN and r²SCAN). Each charge's start came from a search of many sites, shapes and spins in r²SCAN and HSE06. HSE06 relaxed those starts. To find two states that a downhill path joins, one charge's structure is then given the other charge and relaxed. Each method relaxed both states at those spins, and followed each along the line through the minima, with closed shells kept unpolarised. Lower electronic states were searched for at both minima's structures, and not at the other points. The points take a looser SCF tolerance than the default, which moved a test's energy by under 0.2 meV. Where the carrier leaves its orbital on the defect, the difference of the two curves is extended as a straight line. Levels have Kumagai and Oba's correction (Phys. Rev. B 89, 195205), and count from that method's own band edges. The ions beyond the cell are added, as a second vibration that a point charge displaces, to the relaxation energies, Huang–Rhys factors, light, barriers and cross-sections. Cross-sections follow Alkauskas, Yan and Van de Walle (Phys. Rev. B 90, 075202), on each method's anharmonic curves. All take HSE06's electron–phonon coupling with the bands within 26 meV of the edge, uncorrected for the cell's charge, and a point charge's Sommerfeld factor at HSE06's harmonic mean mass. That analysis is by our own code. There is no spin–orbit coupling, dispersion term, vibrational entropy or narrowing of the gap by vibrations.", "lab_check": {"result": "This kind missed most of the marks that were set before it was compared with measurements. Only its levels passed. The figures are HSE06's, mostly for Si, Ge and GaN, and no gate oxide or silicon nitride was checked.", "levels": "Passed in HSE06 and DD-r²SCAN, and missed in the other two. 55 of 57 were found, and missed by 0.13 eV on average (10% of the gap), and by up to 0.67. DD-r²SCAN's missed by 0.13, HISS's by 0.18 and r²SCAN's by 0.28. Differences within a host missed by 0.14 eV, which is 90% of their mean size, though those over 0.2 eV had the right sign in 93% of pairs. The only three in oxides (Ga₂O₃ and ZnO) were all about 0.4 eV too shallow (34 to 71% of their depth). HSE06's gaps of GaN and AlN are 8% too narrow, and the other hybrids' 5 to 16% too wide. Oxides' gaps may be further off.", "relaxation_energies": "Missed. 20 were too large by 0.17 eV on average (53% of the measured mean), as an offset and not a factor, and the other hybrids' were larger still. In GaN about 0.07 eV of that comes from how the measured ones are defined. Changes within a host were good to 28%, and those over 0.1 eV had the right sign in 96% of pairs. Ten phonon energies were 37% too low, largely as they leave out the ions beyond the cell.", "light": "Missed. All 16 energies were too low, by 0.45 eV on average (17%; DD-r²SCAN's missed by 12% and HISS's by 11%) and by up to 1.3 in ZnO, though changes over 0.2 eV within a host all had the right sign. Ten widths in GaN were within 11% on average, but their order was unreliable.", "cross_sections": "Missed badly. 30 of 44 got a value. The 16 that release under three times their relaxation energy were off by a median factor of 10, and by up to 10⁵. The other 14 were off by a median factor of about 6,000, and by up to 10¹⁰ or more, nearly all too low, as were all 7 at attractive centres.", "barriers": "Missed. The cross-sections' own had a value for only 11, which missed by 0.02 eV on average, or as much as their size. Of the 16 classical barriers on the curves, 8 were under 0.1 eV, and the rest were 0.12 to 2.3 eV. So a high barrier or a small cross-section here doesn't show that the real capture is slow."}, "known_error": "A random sample, of 69 levels of 25 defects, was repeated in HSE06 in a cell about twice as large, at one k-point. In gaps over 2 eV the levels moved by 0.3% of the gap on average, the relaxation energies by 1.5% of their mean and the barriers by 5% of theirs. In narrower gaps those were 1.3%, 7% and 27%, the last mostly in a few cases. Cross-sections typically moved under twofold, but at worst by over 10⁵ (in Ge). By the later, fuller set of those repeats, about one in nine distances between the minima, and one in seven Huang–Rhys factors, moved by 10% or more. Searching 26 crossings in all coordinates changed their barriers by about 20% of their mean, and lowered 5 by over 0.1 eV. In a small cell, VASP's HSE06 repeated 172 sums of the two relaxation energies to 0.3% of their mean in the wider gaps, and to 0.5% in the narrower. In one more it ended in another electronic state, and was 55% higher. A barrier that rests on an extended curve is rough. Searching 47 defects again, with three times the random moves, found a state that was over 0.1 eV lower at 5 of their 154 stable charges (3%), all in oxides.", "definitions": "Q is the mass-weighted distance along the straight line from the higher charge's minimum (x = 0) to the lower's (x = 1). A charge's relaxation energy is its energy at the other's structure above its own minimum. Its phonon energy is from the cell's curvature along Q about that minimum, and its Huang–Rhys factor counts the phonons in its relaxation. A barrier on the curves is the least classical energy at which the two states meet, with the carrier at its band's edge. Tunnelling or a crossing off the line can make a real activation energy far lower, and a repulsive centre's field adds to it. Marcus's is (released − λ)²/4λ, for the mean relaxation energy λ, where the two are within twofold. A capture is inverted if it releases more than the final charge's relaxation energy. Light's energies are vertical ones, between the level and that band's edge. They're given where they lie in the gap and both charges keep the carrier on the defect, and don't show that it glows. A width is at half height, for a Gaussian. It takes one vibration along the line for all those in the cell, and so is narrower than they would give wherever soft and stiff ones both take part. A cross-section is for direct capture by many phonons alone, into one final structure, and is the coefficient over √(3kT/m), with the density-of-states mass. It leaves out capture through excited or hydrogen-like states, other vibrations, Auger capture and light, so a real one can be far larger. The carrier is taken to be in its band, though many oxides trap holes by themselves. A host's atom between the sites, with an empty site beside it, has sometimes just swung aside by about 1 Å, with its bonds whole. A small v is a vacancy.", "band_gap_eV": {"HSE06": 5.59, "DD-r²SCAN": 6.65, "HISS": 6.62, "r²SCAN": 4.91}, "level_above_valence_band_eV": {"HSE06": 2.1, "DD-r²SCAN": 2.5, "HISS": 2.25, "r²SCAN": 1.86}, "distance_between_the_minima_u½Å": {"HSE06": 0.82, "DD-r²SCAN": 0.84, "HISS": 0.84, "r²SCAN": 0.77}, "longest_move_of_an_atom_Å": {"HSE06": 0.1, "DD-r²SCAN": 0.1, "HISS": 0.11, "r²SCAN": 0.09}, "part_of_each_relaxation_energy_from_ions_beyond_the_cell_eV": 0.2, "states": [{"charge": 0, "net_spin_μB": 4, "structure_in_HSE06": "One Co lies on a 4-fold site of Al, with 4 N at 1.93 to 1.96 Å.", "relaxation_energy_eV": {"HSE06": 0.66, "DD-r²SCAN": 0.7, "HISS": 0.73, "r²SCAN": 0.58}, "phonon_energy_meV": {"HSE06": 78, "DD-r²SCAN": 79, "HISS": 81, "r²SCAN": 75}, "Huang_Rhys_factor": {"HSE06": 7.7, "DD-r²SCAN": 8.1, "HISS": 8.3, "r²SCAN": 6.9}}, {"charge": -1, "net_spin_μB": 3, "structure_in_HSE06": "One Co lies on a 4-fold site of Al, with 4 N at 2.01 to 2.03 Å.", "relaxation_energy_eV": {"HSE06": 0.66, "DD-r²SCAN": 0.7, "HISS": 0.73, "r²SCAN": 0.59}, "phonon_energy_meV": {"HSE06": 75, "DD-r²SCAN": 76, "HISS": 78, "r²SCAN": 74}, "Huang_Rhys_factor": {"HSE06": 7.9, "DD-r²SCAN": 8.4, "HISS": 8.6, "r²SCAN": 7.0}}], "electron_capture": {"reaction": "Co_Al(0) + e⁻ → Co_Al(-1)", "centre": "neutral", "energy_released_eV": {"HSE06": 3.49, "DD-r²SCAN": 4.15, "HISS": 4.37, "r²SCAN": 3.05}, "barrier_on_the_curves_eV": {"HSE06": "over 2.5", "DD-r²SCAN": "over 2.5", "HISS": "over 2.5", "r²SCAN": "over 2.5"}, "Marcus's_barrier_eV": {"HSE06": "over 2.5", "DD-r²SCAN": "over 2.5", "HISS": "over 2.5", "r²SCAN": "over 2.5"}, "emitted_light_eV": {"HSE06": 2.83, "DD-r²SCAN": 3.44, "HISS": 3.64, "r²SCAN": 2.46}, "its_width_at_0_K_eV": {"HSE06": 0.56, "DD-r²SCAN": 0.59, "HISS": 0.6, "r²SCAN": 0.53}, "absorbed_light_that_frees_the_carrier_eV": {"HSE06": 4.15, "DD-r²SCAN": 4.85, "HISS": 5.1, "r²SCAN": 3.63}, "doubts_on_the_cross_section": "In HSE06 the capture releases over three times its relaxation energy, where one vibration gives far too little, and other routes usually take over. The coupling is that of one of several orbitals of nearly the same energy, so the carrier's own may differ.", "direct_multiphonon_cross_section_at_300_K_cm²": {"HSE06": "under 1e-24", "DD-r²SCAN": "under 1e-24", "HISS": "under 1e-24", "r²SCAN": "under 1e-24"}, "in_HSE06": {"coupling_eV_per_u½Å": 0.0041, "coupling_taken_at": "Co_Al(-1)", "Sommerfeld_factor_at_300_K": 1.0}}, "hole_capture": {"reaction": "Co_Al(-1) + h⁺ → Co_Al(0)", "centre": "attractive", "energy_released_eV": {"HSE06": 2.1, "DD-r²SCAN": 2.5, "HISS": 2.25, "r²SCAN": 1.86}, "barrier_rests_on_an_extended_curve_in": "HSE06, DD-r²SCAN and HISS", "Marcus's_barrier_eV": {"HSE06": 0.79, "DD-r²SCAN": 1.15, "HISS": 0.78, "r²SCAN": 0.7}, "emitted_light_eV": {"HSE06": 1.44, "DD-r²SCAN": 1.8, "HISS": 1.52, "r²SCAN": 1.28}, "its_width_at_0_K_eV": {"HSE06": 0.56, "DD-r²SCAN": 0.58, "HISS": 0.59, "r²SCAN": 0.53}, "absorbed_light_that_frees_the_carrier_eV": {"HSE06": 2.76, "DD-r²SCAN": 3.2, "HISS": 2.98, "r²SCAN": 2.45}, "doubts_on_the_cross_section": "In HSE06 the capture releases over three times its relaxation energy, where one vibration gives far too little, and other routes usually take over. The coupling along the line is very weak, as it is where symmetry forbids it, so other vibrations, or a band just past the edge, may carry the capture. With the coupling at Co_Al(-1) instead, HSE06 gives 2.4e-22 cm². An attractive centre often captures much faster through its hydrogen-like states.", "direct_multiphonon_cross_section_at_300_K_cm²": {"HSE06": 8.4e-21, "DD-r²SCAN": 1e-22, "HISS": 5.9e-21, "r²SCAN": 2.2e-20}, "its_range_among_the_hybrids_in_decades": 1.9, "in_HSE06": {"coupling_eV_per_u½Å": 0.0027, "coupling_taken_at": "Co_Al(0)", "Sommerfeld_factor_at_300_K": 16.0, "coefficient_at_300_K_cm³_per_s": 7.8e-14, "cross_section_cm²": {"150 K": 1.1e-20, "450 K": 1.3e-20}, "its_activation_energy_near_300_K_eV": 0.01}}, "agreement_between_methods": {"the_level_lies": {"in the gap's lower half": "HSE06, DD-r²SCAN, HISS and r²SCAN"}, "the_lower_barrier_on_the_curves_is": {"the hole's": "HSE06, DD-r²SCAN, HISS and r²SCAN"}, "the_electron's_capture_is": {"inverted": "HSE06, DD-r²SCAN, HISS and r²SCAN"}, "the_hole's_capture_is": {"inverted": "HSE06, DD-r²SCAN, HISS and r²SCAN"}, "range_of_λ_among_the_hybrids_as_percent_of_its_mean": 11}, "atoms_in_HSE06": {"orbital_that_takes_the_carrier": "By Löwdin's projections at x = 0.5 and one k-point, which can make like atoms differ, it has 87% on Co1 (mostly d), and 0% on the half of the atoms that is furthest from the defect.", "bonds_and_near_distances_that_change_most_Å_from_0_to_-1": ["N1–Co1 1.925 → 2.015", "N2–Co1 1.940 → 2.017", "N3–Co1 1.940 → 2.015", "N4–Co1 1.963 → 2.033", "Al1–N1 1.906 → 1.855", "Al2–N2 1.887 → 1.842"], "columns": "atom | place at x = 0, in Å from the defect's middle | move to x = 1, in Å | moments at x = 0 and 1, in μB | Bader charges likewise", "nearest_atoms": ["Co1 | 0.00 0.00 0.00 | -0.01 0.01 0.03 | 3.01 2.58 | 1.43 1.13", "N1 | 1.59 -0.92 -0.57 | 0.05 -0.03 -0.04 | 0.18 0.06 | -2.21 -2.33", "N2 | -0.02 1.85 -0.59 | 0.01 0.07 -0.01 | 0.17 0.06 | -2.23 -2.33", "N3 | -1.61 -0.91 -0.60 | -0.05 -0.05 -0.01 | 0.17 0.06 | -2.23 -2.33", "N4 | 0.00 0.00 1.96 | -0.01 0.01 0.10 | 0.17 0.06 | -2.23 -2.34", "Al1 | 1.55 -0.89 -2.48 | 0.00 0.00 0.02 | 0.02 0.01 | 2.48 2.48", "Al2 | 1.55 2.70 0.02 | -0.01 0.00 0.00 | 0.02 0.01 | 2.48 2.48"]}, "curves_in_HSE06": {"columns": "x | Q in u½Å | the cell's energy in eV above its own minimum, of Co_Al(0) | of Co_Al(-1). Brackets mark a point that the curve leaves out, as one charge's electrons are changing their state there or before it, and a dash one that wasn't obtained.", "points": ["-2.21 | -1.81 | 2.611 | 5.020", "-1.65 | -1.35 | 1.410 | 3.360", "-1.10 | -0.90 | 0.610 | 2.079", "-0.54 | -0.44 | 0.146 | 1.110", "0.00 | 0.00 | 0.000 | 0.459", "0.25 | 0.20 | 0.030 | 0.256", "0.50 | 0.41 | 0.118 | 0.113", "0.75 | 0.61 | 0.261 | 0.028", "1.00 | 0.82 | 0.459 | 0.000", "1.56 | 1.27 | (1.072) | 0.136", "2.17 | 1.77 | – | 0.593", "2.81 | 2.30 | – | 1.392", "3.50 | 2.86 | – | 2.590"]}, "host_crystal": {"primitive_cell_Å": ["3.1071 0.0000 0.0000", "-1.5536 2.6908 0.0000", "0.0000 0.0000 4.9789"], "supercell_matrix": [[-4, 0, 0], [1, -2, 2], [2, 5, 0]], "nearest_image_Å": 12.4, "means_over_directions_in_r²SCAN": {"optical_permittivity": 4.24, "static_permittivity": 8.23, "mean_longitudinal_optical_phonon_meV": 113}, "masses_of_one_band_and_valley_in_HSE06": {"electron": {"density_of_states": 0.3, "harmonic_mean": 0.3}, "hole": {"density_of_states": 1.6, "harmonic_mean": 0.64}}}, "run_times": ["HSE06 relaxation and search for lower electronic states in our DFT code, 3 runs (160 atoms): 18 to 40 s each on one H100.", "HSE06 in our DFT code: both charges' relaxations, the points of both curves, and the searches for lower electronic states (160 atoms): 197 s on one H100.", "HSE06 relaxation of the perfect supercell, and band edges in the primitive cell, in our DFT code (160 atoms): 16 s on one H200.", "HSE06 electron–phonon couplings with the band edges in our DFT code (160 atoms): 126 s on one H100.", "DD-r²SCAN in our DFT code: both charges' relaxations, the points of both curves, and the searches for lower electronic states (160 atoms): 239 s on one H100.", "DD-r²SCAN relaxation of the perfect supercell, and band edges in the primitive cell, in our DFT code (160 atoms): 17 s on one H200.", "HISS in our DFT code: both charges' relaxations, the points of both curves, and the searches for lower electronic states (160 atoms): 259 s on one H100.", "HISS relaxation of the perfect supercell, and band edges in the primitive cell, in our DFT code (160 atoms): 34 s on one H200.", "r²SCAN in our DFT code: both charges' relaxations, the points of both curves, and the searches for lower electronic states (160 atoms): 868 s on 32 vCPUs (AMD EPYC 9755).", "r²SCAN relaxation of the perfect supercell, and band edges in the primitive cell, in our DFT code (160 atoms): 12 s on one H200."]}